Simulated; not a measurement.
{"formula": "Rb3AuO", "space_group": "P6_3/mmc", "property": "orbital make-up of the electronic states", "method": {"name": "r²SCAN+rVV10, with Löwdin's projections of the states", "program": "our DFT code", "known_error": "In our tests on 61 crystals, our DFT code and VASP agreed within 0.05 eV on a centre and 1 point on a share nine times in ten, but another choice of orbitals often changes a share by 10 to 60% of itself, and typically moves a centre by 0.1 eV, or by 0.3 for an early metal's d and 0.7 for a metal's p."}, "notes": ["Our DFT code projects the states on free atoms' orbitals, made orthogonal by Löwdin's method, and our own script averages over energy, so counts and shares are approximate.", "A shell's centre is the mean energy of the middle 80% of its filled states, over all its element's atoms, and its marks are the means around their 10% and 90% points. Its count includes its share of the bonds, so a formally empty shell has one too.", "What a shell has below the lowest energy that is counted, as in the 2s bands of N, O and F, is left out, so its count can be short.", "Energies are from the valence-band top, and states are counted down to −12 eV, or −17 for Rb 4p. A shell may have gaps between its marks, so its centre is a mean and needn't be a level. Weight in a distant band can pull a mark far out, and the centre too.", "The shares of the highest filled and the lowest empty state are means over any states that are degenerate with them. Those within 0.3 eV can differ, since a flatter band nearby can outweigh that state.", "These states are calculated without spin–orbit coupling, which would split Au 5d and Rb 4p.", "The remaining notes are on the crystal's structure and ground state.", "In our tests on compounds of Rh, Ir, Pd, Pt or Au with oxygen or a halogen, the gap in r²SCAN+rVV10 was typically 30 to 50% narrower than HSE06's, which may itself be too wide."], "caution": "Some of these results are doubtful; see the notes after them.", "values": {"filled_shells": {"Rb 4p": {"electrons_per_atom": 6.0, "centre_eV": -11.16, "lower_mark_eV": -11.6, "upper_mark_eV": -10.8}, "Au 5d": {"electrons_per_atom": 10.0, "centre_eV": -3.18, "lower_mark_eV": -3.2, "upper_mark_eV": -3.1}, "O 2p": {"electrons_per_atom": 5.4, "centre_eV": -0.42, "lower_mark_eV": -0.6, "upper_mark_eV": -0.1}}, "shares_within_0.3_eV_of_the_valence_band_top_percent": {"O 2p": 92, "the rest": 8}, "shares_within_0.3_eV_of_the_conduction_band_bottom_percent": {"O 2p": 7, "the rest": 93}, "shares_of_the_highest_filled_state_percent": {"O 2p": 95, "the rest": 5}, "shares_of_the_lowest_empty_state_percent": {"O 2p": 6, "the rest": 94}}, "structure": {"cell": {"a": 7.314, "c": 6.806}, "sites": [["Rb", "6h", 0.8399, 0.6798, 0.25], ["Au", "2c", "1/3", "2/3", 0.25], ["O", "2a", 0, 0, 0]], "relaxed_in": "r²SCAN+rVV10", "starting_structure": "a calculated one from the Alexandria database"}, "ground_state": {"method": "r²SCAN+rVV10", "program": "our DFT code", "energy_above_hull_meV_per_atom": 19, "magnetic_order": "none"}, "notes_on_the_results": {"notes": ["The highest energy at which Rb 4p holds most of the states is −10.68 eV, and the next band begins 7.40 eV above that.", "The rest of the states lies in shells that aren't named, such as most elements' outer s, or in no orbital, as between the atoms. At the conduction-band bottom it is so large that the named shells are a poor description. Most metals' empty p shells aren't projected on, so their neighbours' counts and shares take in part of that weight.", "The remaining notes are on the crystal's structure and ground state.", "Another structure of this formula, one built by analogy with a form of Rb₃OCl, in space group Pnma, lies 11 meV per atom below the crystal."]}, "run_times": {"this_property": ["Our DFT code, r²SCAN+rVV10 single point with density of states (10 atoms, 4×4×4 k-mesh, 648-point k-mesh for the density of states): 30 s on 16 vCPUs (Intel Xeon)."]}}